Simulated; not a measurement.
{"formula": "LaYGa3", "space_group": "Cmcm", "property": "optical response and colour of a metal", "method": {"name": "r²SCAN", "program": "dft", "known_error": "In our tests on 21 metals, its reflectance near 633 nm missed the measured one by 4 percentage points in the median, but by 19 to 28 in copper, TiN and AuAl₂, and in an earlier test by 38 in VN."}, "notes": ["The spectrum is that of independent particles, without local fields or spin–orbit coupling. The free electrons' damping isn't calculated, but taken as 0.1 eV. The transitions between bands are smeared by 0.1 eV, and their lifetimes, which would smooth peaks and dips, are left out.", "A reflectance is a flat surface's at normal incidence, and the colour is that of its mirror reflection in daylight. They and ε are means over polarisations. The film is free-standing and has that mean ε, and the sunlight is AM1.5G. The sphere is far smaller than the wavelength, and a value for a range is a mean over photon energy. The dip is the lowest clear local minimum from 390 to 750 nm, and its place is only rough.", "r²SCAN misplaces the f levels of La, so the transitions from or to them are unreliable.", "The lowest plasmon is taken as the first energy at which ε₁ rises through zero with an ε₂ under 2, or under 5 if that zero is sharp. The strongest peak of energy loss can lie far higher. Over 8 eV ε₁ often grazes zero, so the plasmon can be many eV wide, and another zero could have counted. Its energy hasn't been tested against measurement."], "values": {"unscreened_plasma_energy_of_free_electrons_eV": 2.63, "least_unscreened_plasma_energy_over_polarisations_eV": 1.79, "polarisation_of_plasmon_and_onset": "along c", "lowest_plasmon_eV": 13.23, "interband_onset_eV": null, "reflectance_percent": {"450 nm": 46, "550 nm": 42, "633 nm": 50, "650 nm": 51}, "permittivity_at_633_nm": {"ε1": 0.01, "ε2": 16}, "dip_in_reflectance": {"wavelength_nm": 560, "reflectance_percent": 42}, "interband_ε2": {"0.5 eV": 26, "0.75 eV": 38, "1 eV": 30, "1.25 eV": 18, "1.5 eV": 20, "2 eV": 15, "3 eV": 13, "5 eV": 10}, "colour_CIELAB": {"L*": 72, "a*": 4, "b*": -1, "C*": 5}, "sunlight_absorbed_by_an_opaque_piece_percent": 50, "daylight_through_a_10_nm_film_percent": 32, "width_of_hyperbolic_range_eV": 0.03, "absorption_of_a_small_sphere_in_water_um2_per_um3": {"400 to 700 nm": 15, "700 to 1350 nm": 5.8}, "mean_interband_ε2_from_800_to_2500_nm": 27}, "structure": {"cell": {"a": 4.429, "b": 25.72, "c": 4.206}, "sites": [["La", "4c", 0, 0.0746, 0.25], ["Y", "4c", 0, 0.7969, 0.25], ["Ga", "4c", 0, 0.3784, 0.25], ["Ga", "4c", 0, 0.4756, 0.25], ["Ga", "4c", 0, 0.678, 0.25]], "relaxed_in": "r²SCAN", "starting_structure": "a calculated one from the Alexandria database"}, "ground_state": {"method": "r²SCAN", "program": "dft", "energy_above_hull_meV_per_atom": 5, "magnetic_order": "none"}, "notes_on_the_results": {"notes": ["The free electrons' plasma energy is 2.63 eV (2.5 along a, 1.8 along b and 3.3 along c). The plasmon is given for light polarised along c, where the crystal conducts best. That polarisation's ε₁ first rises through zero at 0.56 eV, but with an ε₂ of 26 that is too damped to count as a plasmon. The lowest zero that is sharp, or has little loss, is the plasmon at 13.23 eV.", "Up to 8 eV, the mean ε₂ of the transitions between bands has a local peak of 40 at 0.8 eV. For light polarised along c, the ε₂ of the transitions between bands is already over 1 at 0.3 eV, the lowest energy that is looked at, so no onset is given. A clear window, in which it stays under 1 just above the plasmon, is looked for only where the plasmon lies under 5 eV.", "At 633 nm, by axis, ε is 4.1 + 13i along a, −4.2 + 18i along b and 0.11 + 18i along c. Depending on the polarisation, it reflects 42% along a, 57% along b and 52% along c, a contrast of 15 points.", "The absorption of a small sphere of it in water has no strong, clear peak between 0.5 and 5 eV, but rises to 50 μm² per μm³ by 5 eV. The sphere's plasmon needs ε₁ near −3.5 and a small ε₂.", "From 4.10 eV to 5.57 eV, ε₁ is negative for one polarisation and positive for another, and that is the widest of several such stretches. But to count as hyperbolic it has to be larger in size than ε₂ in both, and no such range is 0.05 eV wide. Within that stretch it comes nearest at 4.85 eV, where ε is 1.5 + 9.3i along a, −1.3 + 11i along b and −1.6 + 10i along c."]}, "run_times": {"this_property": ["r²SCAN single point with independent-particle optics (10 atoms, 240 k-points, 101 empty bands): 40 min on 4 vCPUs (AMD EPYC)."]}}